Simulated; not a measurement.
{"formula": "Ba2InTiO6", "space_group": "Fm-3m", "property": "electric field gradients and quadrupole couplings", "method": {"name": "r²SCAN", "program": "dft", "known_error": "In our tests on 74 crystals, none a known magnet or with a U, 83 quadrupole couplings lay typically 10% from the measured ones, but small ones can be far off, and in four salts with nearly degenerate d orbitals Fe's Mössbauer splittings were mostly 1.6 to 3 times too large."}, "notes": ["The gradients are for atoms at rest. Vzz is the tensor's principal value of largest size. A coupling is the size of eQVzz/h, for the isotope's tabulated quadrupole moment Q (Stone, IAEA, INDC(NDS)-0833, 2021).", "Spin–orbit coupling is left out, which can move the gradients at and beside In. In our tests it moved some heavy elements' by next to nothing, and Bi's in Bi₂Se₃ by over half.", "The gradients are those of the magnetic state, whose order, uneven filling of the orbitals or slight distortion can give a site a gradient or an asymmetry that the structure's symmetry forbids. Where it makes a site's atoms differ, the largest is given. An NQR line leaves out the hyperfine field of that order, which would split it.", "The remaining notes are on the crystal's structure and ground state.", "r²SCAN can give a metal moments that are too large, or that the real one lacks, and can choose the wrong order."], "caution": "The crystal's structure or ground state is in some doubt; see the notes after the results.", "values": {"sites": {"Ba": {"Vzz_1e21_V_per_m2": 0.0}, "In": {"Vzz_1e21_V_per_m2": 0.0}, "Ti": {"Vzz_1e21_V_per_m2": 0.0}, "O": {"Vzz_1e21_V_per_m2": 3.29, "asymmetry": 0.0, "Vzz_axis": "along ⟨100⟩ (along its bonds to In and Ti)", "isotope": "17O", "quadrupole_coupling_size_MHz": 2.04, "highest_NQR_line_MHz": 0.611}}}, "structure": {"cell": {"a": 8.236}, "sites": [["Ba", "8c", 0.25, 0.25, 0.25], ["In", "4a", 0, 0, 0], ["Ti", "4b", 0.5, 0.5, 0.5], ["O", "24e", 0.2617, 0, 0]], "relaxed_in": "r²SCAN", "starting_structure": "a calculated one from the Alexandria database"}, "ground_state": {"method": "r²SCAN", "program": "dft", "energy_above_hull_meV_per_atom": 48, "magnetic_order": "ferromagnetic"}, "notes_on_the_results": {"notes": ["Among the atoms of O, Vzz lies along 3 different directions.", "By Löwdin's projections, O's p orbital along the axis of Vzz holds 1.59 electrons, and the two across it 1.67 each on average. These counts move charge from anions to cations, so they compare only between sites with like neighbours, and to about 0.03 electron. In our tests an imbalance of under 0.2 electron followed the gradient poorly.", "The remaining notes are on the crystal's structure and ground state.", "The crystal's carriers and moments are those of holes in its anions' p bands. A functional without exact exchange spreads such holes too far, and so can a hybrid on the same symmetric structure. A real crystal would probably trap them, on single anions or in bonds between two, and not be a magnetic metal."]}, "run_times": {"this_property": ["r²SCAN single point with electric field gradients, 2 runs (10 atoms, spin-polarised): 10 s (11×11×11 k-mesh) and 21 s (14×14×14 k-mesh) on 16 vCPUs (AMD EPYC).", "r²SCAN single point (10 atoms, 9×9×9 k-mesh, spin-polarised): 23 s on 4 vCPUs (AMD EPYC).", "Together these used 9.8 vCPU-minutes."]}}